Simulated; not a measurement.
{"material": "amorphous SiO₂/largely crystalline HfO₂ with an oxide layer of 50% Be and 50% In", "family": "dipole layers between amorphous silica and largely crystalline hafnia", "design": {"dopant": "Be", "codopant": "In", "share": 50}, "added_cations_1e14_per_cm2": {"Be": 3.63, "In": 3.63}, "method": "Learned potentials made this structure. NEP89 quenched the two films, and PET-MAD relaxed them, and then, with every mass set to 25 u, melted the middle of the stack at 5000 K, held it at 3200 K for 4.5 ps, cooled it to 1400 K in 9 ps and then to 100 K, and relaxed it. r²SCAN at 500 eV (PAW, Γ point, dipole correction) then relaxed it for up to 12 steps, towards 0.12 eV/Å. Atoms tagged 0 stayed where the potentials put them, and those tagged 2 moved as one body. The undoped stacks' and crystalline oxides' values were calculated beforehand in the DFT code, with the same PAW files. A threshold shift is the vacuum step of a blank, which is the same stack with a layer of HfO₂, less this stack's.", "check_against_measurements": "This method missed its check: for six elements, differences between mean shifts were 0.32 V off, where 0.25 was allowed and predicting no change gives 0.44. That supports a large change's direction, and not its size. The other quantities are unchecked. No measured shift was compared for Be. No measured shift was compared for In.", "limits": "There is no silicon channel, gate metal or fixed charge, and the layer was put at the interface by hand. The potentials have no explicit long-range electrostatics. PET-MAD's energies favour large dipoles more than r²SCAN's do, so it probably exaggerates differences between layers. The slab's free faces can set its gap. The melt's height is fixed by an assumed volume for each oxide, which the added thickness mostly repeats.", "note": "This is one small glass. Its step scatters from glass to glass by 0.6 to 1.2 V, depending on the layer, so only the mean of many is a prediction. A state's shares are as the DFT code divides it among the atoms, and another division would give other shares.", "zero_of_the_shifts": "The blank only adds HfO₂ to HfO₂, which should shift nothing, yet its vacuum step lies 0.26 ± 0.05 V from that of the stack with no layer, for an unknown cause. So the zero of these shifts is unsure by about that much, and those from the blank were mostly more negative than the measured ones. This layer's mean shift is negative from the blank and positive from the stack with no layer, so the calculation doesn't show which way it moves a threshold.", "threshold_shift_of_all_cells_V": {"mean": -0.078, "standard_error": 0.077, "cells": 125, "mean_from_the_stack_with_no_layer": 0.182}, "r2SCAN": {"vacuum_step_hafnia_less_silica_eV": -2.378, "slab_gap_eV": 2.407, "highest_filled_state_shares": {"O": 0.94, "Si": 0.01, "Hf": 0.02, "Be": 0.02, "In": 0.0}, "lowest_empty_state_shares": {"O": 0.52, "Si": 0.01, "Hf": 0.08, "Be": 0.0, "In": 0.39}, "threshold_shift_V": 1.088, "largest_force_left_eV_per_angstrom": 0.06, "dopants": {"Be": {"effective_coordination_number": 3.36, "oxygen_bond_angstrom": 1.591, "share_of_its_oxygens_on_Si": 0.23, "share_of_its_oxygens_on_Hf": 0.85}, "In": {"effective_coordination_number": 4.41, "oxygen_bond_angstrom": 2.119, "share_of_its_oxygens_on_Si": 0.22, "share_of_its_oxygens_on_Hf": 0.89}}, "Si_O_Si_bridges": 42, "oxygens_on_one_Si": 12, "O_O_bonds": 0}, "structure_from_the_learned_potentials": {"cell_angstrom": [10.5, 10.5, 29.0], "elements": "O Si O Si O O O Si Si Si Si O O O O O O O Si O O O O O O O O Si Si O O O Si Si Si Si O O O O O Si O Si Si O O Si O O O Si Si Si O O Si O O O O O O O O O O Si Si O O Si O O O Hf Hf O O O O Hf Hf O O Hf O O O Hf Hf O Hf O O O O O O Hf Hf Hf O Hf Hf O O O O O O O O O Hf Hf Hf O O O O Hf Hf O O O Hf O O Hf O Hf Hf O Hf O O O O Hf O O O O O O O Be O In O In O O O O Be In O In Be Be", "tags": "000111001000100001110011001000101100001100001110000111111100111110111110122111221122221221111121112222111211111111122221222222111121212122122222111111111111111111", "positions_angstrom": [[5.39, 8.342, 6.116], [2.246, 3.444, 6.2], [2.34, 6.485, 8.184], [3.538, 8.935, 11.197], [9.164, 5.179, 11.005], [4.08, 8.701, 15.07], [1.194, 2.421, 5.482], [0.856, 8.887, 6.699], [7.885, 4.395, 10.38], [4.861, 2.137, 6.815], [2.404, 6.354, 6.555], [0.125, 1.775, 7.808], [9.519, 9.659, 10.755], [1.341, 10.381, 6.261], [5.27, 7.155, 8.432], [6.27, 3.005, 6.827], [5.158, 4.375, 8.675], [3.295, 3.787, 10.294], [1.916, 1.067, 11.422], [2.275, 3.744, 16.156], [3.773, 2.955, 5.908], [7.704, 4.504, 8.71], [8.728, 0.424, 12.987], [3.789, 4.643, 12.816], [3.962, 6.274, 6.186], [1.108, 8.76, 8.296], [2.524, 8.084, 10.295], [6.443, 4.4, 7.679], [5.823, 9.786, 6.73], [7.312, 9.922, 6.141], [7.205, 0.371, 10.417], [1.628, 7.661, 5.96], [2.112, 2.377, 16.929], [6.885, 1.832, 11.013], [0.986, 2.712, 8.788], [5.941, 8.342, 9.287], [6.418, 5.698, 6.687], [5.719, 9.681, 8.359], [3.15, 0.021, 11.176], [5.926, 7.108, 13.186], [4.353, 1.982, 8.366], [0.433, 1.247, 6.304], [5.031, 0.62, 6.256], [8.786, 10.09, 6.694], [9.842, 9.935, 12.337], [5.016, 8.594, 10.622], [3.164, 8.371, 12.677], [1.553, 7.498, 9.198], [9.752, 8.802, 6.431], [9.444, 0.815, 5.842], [1.853, 4.984, 5.865], [2.72, 3.905, 11.803], [0.196, 5.116, 10.516], [2.851, 8.134, 14.208], [0.766, 0.277, 12.268], [2.395, 2.378, 12.308], [7.158, 0.539, 13.417], [5.481, 2.433, 10.54], [0.121, 3.906, 9.435], [8.699, 10.322, 8.309], [7.511, 8.345, 9.651], [2.533, 1.053, 16.135], [6.714, 4.87, 11.416], [0.429, 6.586, 9.889], [1.469, 1.698, 9.982], [2.088, 3.343, 7.799], [1.325, 4.762, 11.652], [8.259, 9.816, 9.778], [4.526, 3.14, 9.482], [8.1, 2.793, 10.57], [6.685, 1.868, 12.619], [5.295, 6.881, 6.83], [7.352, 5.56, 14.874], [7.906, 0.503, 23.513], [7.578, 9.253, 21.7], [6.547, 5.724, 18.907], [6.731, 2.812, 16.048], [4.42, 5.222, 18.898], [10.347, 0.508, 23.462], [5.05, 9.26, 21.504], [7.639, 8.597, 14.862], [8.758, 5.447, 16.418], [1.216, 4.003, 21.989], [2.655, 4.002, 23.515], [5.096, 7.508, 23.462], [9.052, 5.754, 23.089], [8.286, 9.232, 18.317], [7.906, 4.003, 23.518], [2.329, 2.253, 21.701], [0.417, 2.213, 19.406], [6.229, 9.196, 19.084], [1.123, 0.34, 19.823], [6.058, 5.248, 13.254], [6.433, 0.535, 19.87], [2.656, 0.502, 23.515], [8.846, 3.491, 15.961], [1.079, 7.367, 19.811], [5.906, 9.579, 17.138], [7.578, 2.255, 21.702], [3.801, 5.753, 23.09], [3.802, 9.252, 23.089], [6.466, 4.005, 21.99], [8.537, 5.962, 18.465], [0.928, 10.339, 16.132], [10.09, 9.53, 19.353], [2.328, 9.253, 21.7], [9.227, 0.826, 19.556], [6.68, 7.444, 19.934], [1.541, 8.896, 14.925], [2.613, 2.417, 18.497], [0.465, 1.947, 17.241], [6.803, 4.615, 17.104], [8.097, 1.489, 17.255], [2.281, 6.614, 14.638], [7.563, 2.065, 19.127], [1.215, 0.503, 21.99], [9.052, 2.254, 23.09], [10.347, 4.009, 23.459], [10.301, 2.26, 21.505], [9.61, 10.478, 15.641], [7.907, 7.503, 23.514], [1.216, 7.504, 21.987], [9.051, 9.253, 23.089], [2.656, 7.502, 23.513], [10.3, 9.263, 21.503], [10.3, 5.762, 21.504], [4.625, 7.856, 16.752], [9.274, 3.233, 18.682], [6.392, 6.964, 17.244], [1.046, 7.133, 16.256], [2.328, 5.752, 21.7], [7.798, 9.981, 16.332], [6.466, 7.504, 21.989], [4.399, 8.316, 18.816], [6.465, 0.503, 21.988], [4.788, 6.083, 15.625], [7.579, 5.753, 21.703], [10.347, 7.508, 23.46], [0.577, 8.972, 17.549], [3.801, 2.252, 23.091], [5.051, 2.259, 21.506], [5.096, 4.008, 23.462], [5.097, 0.505, 23.461], [5.05, 5.762, 21.505], [5.459, 3.64, 14.763], [6.262, 9.788, 13.054], [1.103, 4.058, 19.912], [6.222, 5.772, 16.067], [9.67, 7.033, 15.406], [10.34, 5.592, 19.324], [6.578, 3.827, 19.839], [3.078, 6.766, 19.352], [0.26, 5.578, 17.204], [9.843, 8.576, 13.174], [5.791, 2.302, 17.808], [7.006, 0.964, 15.018], [6.478, 8.443, 13.687], [3.479, 4.693, 14.903], [2.772, 7.094, 17.279], [4.455, 3.142, 19.196], [9.062, 8.06, 14.366], [9.381, 2.536, 17.089]]}, "structure_after_r2SCAN": {"cell_angstrom": [10.5, 10.5, 29.0], "elements": "O Si O Si O O O Si Si Si Si O O O O O O O Si O O O O O O O O Si Si O O O Si Si Si Si O O O O O Si O Si Si O O Si O O O Si Si Si O O Si O O O O O O O O O O Si Si O O Si O O O Hf Hf O O O O Hf Hf O O Hf O O O Hf Hf O Hf O O O O O O Hf Hf Hf O Hf Hf O O O O O O O O O Hf Hf Hf O O O O Hf Hf O O O Hf O O Hf O Hf Hf O Hf O O O O Hf O O O O O O O Be O In O In O O O O Be In O In Be Be", "tags": "000111001000100001110011001000101100001100001110000111111100111110111110122111221122221221111121112222111211111111122221222222111121212122122222111111111111111111", "positions_angstrom": [[5.39, 8.342, 6.116], [2.246, 3.444, 6.2], [2.34, 6.485, 8.184], [3.577, 8.935, 11.156], [9.194, 5.14, 11.026], [4.288, 8.523, 15.01], [1.194, 2.421, 5.482], [0.856, 8.887, 6.699], [7.938, 4.348, 10.355], [4.861, 2.137, 6.815], [2.404, 6.354, 6.555], [0.125, 1.775, 7.808], [9.579, 9.561, 10.695], [1.341, 10.381, 6.261], [5.27, 7.155, 8.432], [6.27, 3.005, 6.827], [5.158, 4.375, 8.675], [3.332, 3.73, 10.301], [1.961, 1.04, 11.389], [2.538, 3.574, 16.184], [3.773, 2.955, 5.908], [7.704, 4.504, 8.71], [8.851, 0.31, 12.929], [3.88, 4.53, 12.798], [3.962, 6.274, 6.186], [1.108, 8.76, 8.296], [2.531, 8.111, 10.276], [6.443, 4.4, 7.679], [5.823, 9.786, 6.73], [7.312, 9.922, 6.141], [7.263, 0.316, 10.434], [1.628, 7.661, 5.96], [2.409, 2.13, 16.805], [6.954, 1.791, 10.986], [0.986, 2.712, 8.788], [5.941, 8.342, 9.287], [6.418, 5.698, 6.687], [5.719, 9.681, 8.359], [3.22, 0.025, 11.152], [6.13, 7.001, 13.109], [4.353, 1.982, 8.366], [0.433, 1.247, 6.304], [5.031, 0.62, 6.256], [8.786, 10.09, 6.694], [9.951, 9.819, 12.262], [5.055, 8.591, 10.622], [3.303, 8.306, 12.621], [1.553, 7.498, 9.198], [9.752, 8.802, 6.431], [9.444, 0.815, 5.842], [1.853, 4.984, 5.865], [2.756, 3.854, 11.801], [0.229, 5.102, 10.531], [3.061, 7.972, 14.133], [0.848, 0.188, 12.211], [2.406, 2.335, 12.313], [7.286, 0.424, 13.342], [5.551, 2.397, 10.517], [0.121, 3.906, 9.435], [8.699, 10.322, 8.309], [7.518, 8.313, 9.626], [2.8, 0.869, 15.907], [6.752, 4.765, 11.389], [0.454, 6.58, 9.924], [1.485, 1.694, 9.975], [2.088, 3.343, 7.799], [1.371, 4.73, 11.651], [8.293, 9.762, 9.759], [4.572, 3.118, 9.484], [8.172, 2.746, 10.535], [6.802, 1.783, 12.603], [5.295, 6.881, 6.83], [7.584, 5.336, 14.779], [8.332, 0.178, 23.402], [8.004, 8.928, 21.588], [6.826, 5.435, 18.818], [6.978, 2.626, 15.947], [4.716, 4.876, 18.799], [10.773, 0.183, 23.351], [5.475, 8.934, 21.392], [7.832, 8.425, 14.776], [9.012, 5.259, 16.316], [1.642, 3.678, 21.877], [3.081, 3.677, 23.404], [5.522, 7.182, 23.35], [9.478, 5.428, 22.977], [8.602, 8.971, 18.202], [8.332, 3.678, 23.406], [2.755, 1.928, 21.589], [0.792, 1.895, 19.289], [6.56, 8.886, 18.992], [1.494, 0.021, 19.724], [6.185, 5.152, 13.235], [6.834, 0.225, 19.77], [3.082, 0.177, 23.403], [9.13, 3.303, 15.901], [1.415, 7.045, 19.7], [6.176, 9.35, 17.075], [8.004, 1.929, 21.59], [4.226, 5.427, 22.978], [4.227, 8.926, 22.977], [6.892, 3.679, 21.878], [8.82, 5.63, 18.4], [1.167, 10.177, 16.0], [10.436, 9.235, 19.246], [2.754, 8.928, 21.589], [9.608, 0.541, 19.43], [7.053, 7.148, 19.834], [1.748, 8.718, 14.831], [2.936, 2.049, 18.365], [0.762, 1.697, 17.116], [7.051, 4.398, 17.01], [8.428, 1.272, 17.152], [2.504, 6.448, 14.547], [7.916, 1.783, 19.026], [1.641, 0.178, 21.878], [9.478, 1.928, 22.979], [10.773, 3.683, 23.348], [10.727, 1.935, 21.393], [9.849, 10.221, 15.513], [8.333, 7.178, 23.403], [1.642, 7.178, 21.875], [9.477, 8.928, 22.978], [3.082, 7.176, 23.401], [10.726, 8.937, 21.392], [10.726, 5.437, 21.392], [4.917, 7.647, 16.64], [9.637, 2.968, 18.622], [6.678, 6.725, 17.162], [1.28, 6.978, 16.17], [2.754, 5.427, 21.589], [8.044, 9.795, 16.241], [6.892, 7.178, 21.877], [4.726, 7.982, 18.734], [6.891, 0.177, 21.877], [5.078, 5.907, 15.462], [8.005, 5.427, 21.591], [10.773, 7.183, 23.348], [0.889, 8.79, 17.435], [4.227, 1.927, 22.979], [5.477, 1.934, 21.395], [5.522, 3.682, 23.35], [5.523, 0.18, 23.349], [5.476, 5.437, 21.394], [5.625, 3.434, 14.757], [6.388, 9.672, 13.01], [1.502, 3.741, 19.797], [6.485, 5.555, 15.984], [9.898, 6.876, 15.319], [10.654, 5.23, 19.209], [6.952, 3.537, 19.742], [3.371, 6.433, 19.161], [0.513, 5.4, 17.093], [9.994, 8.45, 13.079], [6.118, 2.029, 17.724], [7.206, 0.779, 14.965], [6.674, 8.326, 13.603], [3.684, 4.516, 14.875], [3.054, 6.85, 17.136], [4.762, 2.806, 19.092], [9.262, 7.901, 14.282], [9.678, 2.337, 17.014]]}, "run_times": ["melt and quench of 2 cells with the learned potential PET-MAD, 64 runs (162 atoms): 2,107 to 5,176 s each on 4 vCPUs (AMD EPYC, Intel Xeon).", "r²SCAN relaxation, 128 runs (162 atoms): 114 to 849 s each on 16 vCPUs (AMD EPYC, Intel Xeon).", "HSE06 single point, 4 runs (162 atoms): 663 to 802 s each on 16 vCPUs (Intel Xeon)."]}